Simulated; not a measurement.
{"material": "amorphous Al₄₅Si₃₅Ti₁₃Ba₇ oxide", "nominal_atomic_percent": {"Al": 16.64, "Ba": 2.59, "O": 63.03, "Si": 12.94, "Ti": 4.81}, "how_its_cells_were_made": "The learned potential PET-MAD-S 1.6 cooled 6 melts of about 100 atoms (starting temperature 3700 to 4400 K) at 82 to 97 K/ps, with its pressure corrected to DFT's, to 45% of their starting temperature, and then to 300 K in a few ps. VASP, in r²SCAN+rVV10 without spin, then relaxed each glass's atoms and volume at 0 K. Springs kept the hot anions from pairing. So fast a quench leaves more disorder than a real glass has, and the composition may really crystallise or unmix.", "cells": 6, "density": {"method": "The volume that VASP's r²SCAN+rVV10 gave after the learned potential's quench.", "known_error": "It was 4% from the measured density (root mean square) in 45 oxide glasses and dense films.", "g_per_cm3": 3.06}, "thermal_conductivity": {"method": "Calculated by the harmonic theory of Allen and Feldman, in r²SCAN+rVV10 without spin, by our plane-wave PAW DFT code. That relaxed each cell's atoms again at its volume, to 0.003 eV/Å, and found its force constants by perturbation theory, at 500 eV and Γ. They were interpolated to 4×4×4 wavevectors, with the long-ranged forces of the Born charges. A mode's diffusivity sums its couplings to the others by the heat flux, and we gave that sum's delta function a Gaussian's standard deviation of 1.4 to 1.5 meV, which is four spacings of the lower half of the modes. The modes have Bose–Einstein statistics, and the structure is frozen at every temperature. Anharmonicity, the long free paths of sound waves, any electrons' heat and a film's interfaces are left out.", "known_error": "It usually reads low, and it failed its check on films. For about 55 bulk oxide glasses at room temperature, it gave a median 0.8 of the measured value, and 0.65 to 1.1 for eight in ten. About a quarter of those were measured as diffusivities, which we multiplied by our own heat capacities. For 19 oxide and nitride films the median was 0.8 too, but that range was 0.5 to 1.6, and it predicted the changes between one laboratory's films no better than assuming none. In–Zn and In–Ga–Zn oxides read 0.45 to 0.75, and no oxide of Hf or Zr could be checked. Other temperatures are nearly unchecked, and the cold values can be much lower still, as Si₃N₄'s was at 100 K.", "numerical_tests": "In tests on three to fourteen oxide cells each, other k-points, a higher cutoff or HSE06 moved the value at 300 K by under 2%. Twice the atoms moved Al₂O₃'s by 2%, and SiO₂'s by −1 ± 8%. VASP's force constants, with our own sum, agreed within 3% in two cells.", "at_300_k_w_per_m_k": 0.903, "its_standard_error_over_the_cells": 0.01, "by_cell_at_300_k_w_per_m_k": {"1": 0.88, "2": 0.913, "3": 0.898, "4": 0.901, "5": 0.951, "6": 0.871}, "thermal_diffusivity_at_300_k_mm2_per_s": 0.444, "by_temperature_w_per_m_k": {"100 K": 0.423, "150 K": 0.606, "200 K": 0.737, "250 K": 0.832, "300 K": 0.903, "400 K": 0.997, "500 K": 1.05, "600 K": 1.09}}, "minimum_thermal_conductivity": {"method": "Cahill and Pohl's formula, for comparison, with the speeds of sound from Voigt's averages of VASP's r²SCAN+rVV10 elastic constants. For those a learned potential proposed how the ions follow a strain.", "known_error": "For about 75 oxides and nitrides, the value at 300 K was a median 1.0 times the measured one, and 0.7 to 1.6 for eight in ten. Such cells' Young's moduli average about a fifth under the measured ones, so the speeds are probably a tenth low.", "longitudinal_and_transverse_speeds_km_per_s": [5.68, 3.2], "at_300_k_w_per_m_k": 1.1, "at_high_temperature_w_per_m_k": 1.2}, "thermodynamics": {"method": "Our harmonic sums over the same r²SCAN+rVV10 modes of our DFT code, at constant volume.", "known_error": "They weren't checked against measurements. They leave out anharmonicity, expansion, the glass transition and the configurational entropy.", "heat_capacity_j_per_g_k": {"100 K": 0.239, "150 K": 0.376, "200 K": 0.492, "250 K": 0.588, "300 K": 0.665, "400 K": 0.777, "500 K": 0.849, "600 K": 0.896}, "vibrational_entropy_at_300_k_j_per_k_and_mole_of_atoms": 15.4, "zero_point_energy_mev_per_atom": 91.6}, "vibrations": {"method": "Our sums over the same harmonic r²SCAN+rVV10 modes and Allen–Feldman diffusivities of our DFT code, with the cells pooled. A participation ratio is 1 where all atoms share a mode's energy equally.", "known_error": "They weren't checked against measurements. In four cells of various glasses, VASP's wavenumbers agreed within about 5 cm⁻¹ (root mean square). So small a cell describes the lowest band poorly, and overstates a localised mode's participation ratio.", "columns": ["per cent of the modes", "their mean diffusivity in mm²/s", "per cent of the conductivity at 300 K", "their mean participation ratio at Γ", "per cent of the infrared intensity at Γ, by the Born charges of every cell"], "by_wavenumber_per_cm": {"0 to 100": [6.2, 0.681, 14.6, 0.19, 0.6], "100 to 200": [13.0, 0.614, 26.7, 0.47, 1.4], "200 to 300": [13.8, 0.523, 22.5, 0.47, 3.3], "300 to 400": [13.3, 0.415, 15.5, 0.45, 7.1], "400 to 500": [10.7, 0.312, 8.1, 0.42, 8.8], "500 to 600": [8.3, 0.262, 4.4, 0.35, 9.0], "600 to 700": [8.3, 0.264, 3.6, 0.31, 12.5], "700 to 800": [7.4, 0.205, 2.0, 0.25, 13.1], "800 to 900": [5.4, 0.183, 1.0, 0.15, 13.5], "900 to 1000": [5.7, 0.176, 0.8, 0.14, 12.9], "1000 to 1100": [5.4, 0.211, 0.7, 0.13, 12.1], "1100 to 1200": [2.2, 0.169, 0.2, 0.07, 5.4], "1200 to 1300": [0.3, 0.073, 0.0, 0.03, 0.5]}}, "dielectric_response": {"method": "Perturbation theory in r²SCAN+rVV10 by our DFT code, on a shifted 2×2×2 mesh, with the ions' part from the harmonic modes at Γ. One soft mode can dominate that part in a cell, so these are medians over every cell.", "known_error": "These weren't themselves checked against measurements. In 356 oxide cells both constants were a median 2% above those of a method in VASP, whose static constant erred by about 25% against measured oxides. That one was 1.6 to 1.8 times too high for five of nine films with much La or Zr, and only 0.4 to 0.6 of the four highest measured constants, those of Nb₂O₅, SrTa₂O₆, LaLuO₃ and a bismuth borate.", "electronic_dielectric_constant": 2.77, "static_dielectric_constant": 7.63, "mean_born_charges_e": {"Al": 2.78, "Ba": 2.69, "O": -1.8, "Si": 3.24, "Ti": 3.91}}, "run_times": ["r²SCAN+rVV10 relaxation, perturbation theory with a field and Allen–Feldman sums in our DFT code, 6 runs (97 to 103 atoms): 372 to 471 s each on 16 vCPUs (AMD EPYC)."]}